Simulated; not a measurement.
{"material": "amorphous As₂₇Si₂₃Se₅₀", "family": "infrared chalcogenide glasses", "design": {"base": "Se", "second": "As", "second_percent": 27, "third": "Si", "third_percent": 23, "fourth": null, "fourth_percent": 0}, "nominal_atomic_percent": {"As": 27.0, "Se": 50.0, "Si": 23.0}, "method": "A learned potential (a NEP) cooled 6 melts of about 99 atoms (starting temperature 1200 K) at 0.7 K/ps, under 0.3 GPa, and another, PET-MAD, annealed them. r²SCAN+rVV10 then relaxed each glass's atoms and volume at 0 K. The melts were cooled under a load, which was chosen to bring six trial glasses near their measured densities. So fast a quench leaves more disorder than a real glass has, and the composition may really crystallise or unmix. VASP then calculated the cells in r²SCAN+rVV10 at one k-point, without spin. A cell counts as relaxed if no force is over 0.15 eV/Å. A learned potential proposes how the ions follow a strain or a field, and directions in which it slides are pinned. That can leave one cell's modulus a fifth too high. The moduli are Voigt's averages, an upper bound. Neighbours are counted within 0.4 Å of the sum of their covalent radii but not across four-membered rings, and their means are over the atoms. The mean bond length averages each kind of bond's median. The formation energy is from the elements' crystals and molecules, whose runs had their own cutoff and k-meshes, with no correction. The electrons' responses are plain r²SCAN's. The spectrum is of independent electrons on a finer mesh, with the empty bands raised by HSE06's shift. Tauc's line is fitted where α is 100,000 to 400,000 per cm. The index is at 1550 nm, from that spectrum alone. The index leaves out the defects' absorption, below the Tauc gap or under 0.25 eV in r²SCAN. A nearly gapless cell's index can be a fifth from the others'.", "check_against_measurements": {"summary": "Against measurements on chalcogenide films and glasses, this method's mean error, and its root-mean-square error in a change, were: density 3% low and 4% (32 cases, and 1 with no value); Young's modulus 14% low and 20% (32 cases); index 7% high and 11% (18 cases); dielectric constant κ 4% high and 24% (8 cases, and 2 with no value); Tauc gap 22% low and 29% (27 cases). Over amorphous materials of all sorts, they were 1% high and 2% for 50 bond lengths, and 1% high and 13% for 53 coordination numbers. Between like materials the Tauc gap did no better than predicting no change. There were too few cases to judge dielectric constant κ. No formation energy or thermal conductivity was compared.", "properties": {"density": {"bar": "met", "least_change_taken_as_resolved": "10%"}, "Young's modulus": {"bar": "missed, with an error in a change of 20%, against a bar of 13% and 44% for predicting no change", "least_change_taken_as_resolved": "22%"}, "refractive index": {"bar": "missed, with an error in a change of 11%, against a bar of 3.5% and 22% for predicting no change", "least_change_taken_as_resolved": "13%"}, "mean bond length": {"bar": "missed, with an error in a change of 2.7% among films, against a bar of 2% and 22% for predicting no change", "least_change_taken_as_resolved": "4%"}, "mean coordination number": {"bar": "missed, with an error in a change of 13% (15% among films), against a bar of 10% and 69% for predicting no change", "least_change_taken_as_resolved": "17%"}}, "failed": {"Tauc gap, between like materials": "an error in a change of 29%, against a bar of 9% and 24% for predicting no change"}}, "remarks": ["Tauc's line is fitted to the cells' mean r²SCAN spectrum of independent electrons, raised by that much, where α is 100,000 to 400,000 cm⁻¹."], "density_g_per_cm3": {"mean": 3.738, "standard_error": 0.046, "cells": 6}, "youngs_modulus_gpa": {"mean": 15.227, "standard_error": 0.858, "cells": 6}, "refractive_index": {"mean": 2.459, "standard_error": 0.033, "cells": 4}, "static_dielectric_constant": {"mean": 7.445, "standard_error": 0.402, "cells": 4}, "tauc_gap_ev": {"mean": 1.972, "standard_error": 0.099, "cells": 4}, "mean_coordination": {"mean": 2.731, "standard_error": 0.002, "cells": 6}, "mean_bond_length_angstrom": {"mean": 2.357, "standard_error": 0.002, "cells": 6}, "formation_energy_ev_per_atom": {"mean": -0.231, "standard_error": 0.003, "cells": 6}, "reuss_lower_bound_on_youngs_modulus_gpa": 11.563, "neighbours": {"As": {"As": {"number": 1.812, "median_distance_angstrom": 2.5}, "Se": {"number": 0.762, "median_distance_angstrom": 2.425}, "Si": {"number": 0.444, "median_distance_angstrom": 2.393}}, "Se": {"As": {"number": 0.411, "median_distance_angstrom": 2.425}, "Si": {"number": 1.579, "median_distance_angstrom": 2.29}}, "Si": {"As": {"number": 0.518, "median_distance_angstrom": 2.393}, "Se": {"number": 3.423, "median_distance_angstrom": 2.29}, "Si": {"number": 0.058, "median_distance_angstrom": 2.348}}}, "spectrum": {"note": "Near and below the gap it includes the defect states that so fast a quench leaves.", "photon_energy_ev": [1.0, 1.5, 2.0, 2.5, 3.0, 3.5, 4.0, 4.5, 5.0], "epsilon_2": [0.0, 0.086, 0.499, 1.215, 2.613, 4.239, 5.762, 6.949, 7.545]}, "notes_on_the_results": {"remarks": ["HSE06's highest filled and lowest empty levels at Γ, which may be a defect's, lie 1.73, 1.28, 1.45, 2.05 eV apart in the cells. It puts the six levels on each side of the gap 0.52 eV further apart, on average, than r²SCAN does.", "The cells' own indices are 2.424, 2.507, 2.519, 2.383, and those cells' mean density is 3.726 g/cm³."]}, "run_times": ["melt and quench on a learned NEP in LAMMPS, and an anneal on PET-MAD-S 1.6, 6 runs (96 to 102 atoms): 1,223 to 1,539 s each on 4 vCPUs (AMD EPYC).", "r²SCAN+rVV10 relaxation in VASP, 6 runs (96 to 102 atoms): 349 to 1,909 s each on 16 vCPUs (AMD EPYC, Intel Xeon).", "r²SCAN response to a field in VASP, 4 runs (96 to 102 atoms): 1,019 to 3,028 s each on 16 vCPUs (AMD EPYC, Intel Xeon).", "r²SCAN+rVV10 force constants in VASP, 4 runs (96 to 102 atoms): 541 to 732 s each on 16 vCPUs (AMD EPYC).", "r²SCAN+rVV10 elastic constants in VASP, 6 runs (96 to 102 atoms): 704 to 1,163 s each on 16 vCPUs (AMD EPYC, Intel Xeon).", "HSE06 levels in VASP, 4 runs (96 to 102 atoms): 160 to 220 s each on 16 vCPUs (AMD EPYC, Intel Xeon).", "r²SCAN optical spectrum in VASP, 4 runs (96 to 102 atoms): 395 to 635 s each on 16 vCPUs (AMD EPYC, Intel Xeon)."]}